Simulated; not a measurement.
{"formula": "Ac2ZrP2N6", "space_group": "R-3m", "property": "orbital make-up of the electronic states", "method": {"name": "r²SCAN, with Löwdin's projections of the states", "program": "our DFT code", "known_error": "In our tests on 61 crystals, our DFT code and VASP agreed within 0.05 eV on a centre and 1 point on a share nine times in ten, but another choice of orbitals often changes a share by 10 to 60% of itself, and typically moves a centre by 0.1 eV, or by 0.3 for an early metal's d and 0.7 for a metal's p."}, "notes": ["Our DFT code projects the states on free atoms' orbitals, made orthogonal by Löwdin's method, and our own script averages over energy, so counts and shares are approximate.", "A shell's centre is the mean energy of the middle 80% of its filled states, over all its element's atoms, and its marks are the means around their 10% and 90% points. Its count includes its share of the bonds, so a formally empty shell has one too.", "What a shell has below the lowest energy that is counted, as in the 2s bands of N, O and F, is left out, so its count can be short.", "Energies are from the valence-band top, and states are counted down to −12 eV. A shell may have gaps between its marks, so its centre is a mean and needn't be a level. Weight in a distant band can pull a mark far out, and the centre too.", "The shares of the highest filled and the lowest empty state are means over any states that are degenerate with them. Those within 0.3 eV can differ, since a flatter band nearby can outweigh that state.", "The rest of the states lies in shells that aren't named, such as most elements' outer s, or in no orbital, as between the atoms. Most metals' empty p shells aren't projected on, so their neighbours' counts and shares take in part of that weight.", "The d shell of Ac is wide enough to take in part of the neighbours' states, so its weight in the filled states can be too high.", "The f shell of Ac is empty in the free atom, so its count is mixed in from other states, and its weight in the filled states depends much on the projection.", "r²SCAN puts the empty f levels of Ac too low, so their share of the lowest empty states can be too high.", "The values leave out spin–orbit coupling.", "The remaining notes are on the crystal's structure and ground state.", "The gap in r²SCAN is typically 20 to 30% too narrow, by our tests."], "values": {"filled_shells": {"Ac 6d": {"electrons_per_atom": 1.2, "centre_eV": -3.15, "lower_mark_eV": -5.9, "upper_mark_eV": -1.3}, "Ac 5f": {"electrons_per_atom": 0.4, "centre_eV": -2.82, "lower_mark_eV": -6.4, "upper_mark_eV": -1.0}, "Zr 4d": {"electrons_per_atom": 2.0, "centre_eV": -4.3, "lower_mark_eV": -7.2, "upper_mark_eV": -1.9}, "P 3p": {"electrons_per_atom": 1.6, "centre_eV": -5.72, "lower_mark_eV": -9.3, "upper_mark_eV": -1.9}, "N 2p": {"electrons_per_atom": 4.2, "centre_eV": -3.16, "lower_mark_eV": -6.2, "upper_mark_eV": -1.1}}, "shares_within_0.3_eV_of_the_valence_band_top_percent": {"N 2p": 65, "P 3p": 13, "Ac 6d": 3, "Ac 5f": 2, "Zr 4d": 2, "the rest": 16}, "shares_within_0.3_eV_of_the_conduction_band_bottom_percent": {"Ac 6d": 48, "Zr 4d": 33, "N 2p": 7, "Ac 5f": 5, "P 3p": 3, "the rest": 5}, "shares_of_the_highest_filled_state_percent": {"N 2p": 65, "P 3p": 14, "Ac 5f": 3, "Ac 6d": 1, "the rest": 17}, "shares_of_the_lowest_empty_state_percent": {"Ac 6d": 51, "Zr 4d": 31, "N 2p": 7, "P 3p": 5, "Ac 5f": 3, "the rest": 3}}, "structure": {"cell": {"a": 5.706, "c": 16.549}, "sites": [["Ac", "6c", 0, 0, 0.2331], ["Zr", "3a", 0, 0, 0], ["P", "6c", 0, 0, 0.4366], ["N", "18h", 0.1587, 0.8413, 0.5877]], "relaxed_in": "r²SCAN", "starting_structure": "a calculated one from the Alexandria database"}, "ground_state": {"method": "r²SCAN", "program": "our DFT code", "energy_above_hull_meV_per_atom": 0, "magnetic_order": "none"}, "run_times": {"this_property": ["Our DFT code, r²SCAN single point with density of states (11 atoms, 6×6×6 k-mesh, 12×12×12 k-mesh for the density of states): 23 s on 16 vCPUs (Intel Xeon)."]}}